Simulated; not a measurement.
{"formula": "C3H4N4", "space_group": "P2_1/c", "property": "orbital make-up of the electronic states", "method": {"name": "r²SCAN+rVV10, with Löwdin's projections of the states", "program": "our DFT code", "known_error": "In our tests on 61 crystals, our DFT code and VASP agreed within 0.05 eV on a centre and 1 point on a share nine times in ten, but another choice of orbitals often changes a share by 10 to 60% of itself, and typically moves a centre by 0.1 eV, or by 0.3 for an early metal's d and 0.7 for a metal's p."}, "notes": ["Our DFT code projects the states on free atoms' orbitals, made orthogonal by Löwdin's method, and our own script averages over energy, so counts and shares are approximate.", "A shell's centre is the mean energy of the middle 80% of its filled states, over all its element's atoms, and its marks are the means around their 10% and 90% points. Its count includes its share of the bonds, so a formally empty shell has one too.", "Energies are from the valence-band top, and states are counted down to −12 eV. A shell may have gaps between its marks, so its centre is a mean and needn't be a level. Weight in a distant band can pull a mark far out, and the centre too.", "The shares of the highest filled and the lowest empty state are means over any states that are degenerate with them. Those within 0.3 eV can differ, since a flatter band nearby can outweigh that state.", "The rest of the states lies in shells that aren't named, such as most elements' outer s, or in no orbital, as between the atoms.", "The remaining notes are on the crystal's structure and ground state.", "In a crystal of molecules, the gap in r²SCAN+rVV10 was typically 35 to 45% narrower than by G₀W₀ in our tests."], "caution": "Some of these results are doubtful; see the notes after them.", "values": {"filled_shells": {"C 2p": {"electrons_per_atom": 2.3, "centre_eV": -5.79, "lower_mark_eV": -9.1, "upper_mark_eV": -1.7}, "H 1s": {"electrons_per_atom": 0.6, "centre_eV": -6.94, "lower_mark_eV": -10.0, "upper_mark_eV": -4.0}, "N 2p": {"electrons_per_atom": 3.6, "centre_eV": -4.55, "lower_mark_eV": -9.8, "upper_mark_eV": -0.5}}, "shares_within_0.3_eV_of_the_valence_band_top_percent": {"N 2p": 71, "C 2p": 12, "H 1s": 3, "the rest": 14}, "shares_within_0.3_eV_of_the_conduction_band_bottom_percent": {"N 2p": 69, "C 2p": 27, "the rest": 4}, "shares_of_the_highest_filled_state_percent": {"N 2p": 71, "C 2p": 12, "H 1s": 3, "the rest": 14}, "shares_of_the_lowest_empty_state_percent": {"N 2p": 68, "C 2p": 29, "the rest": 3}}, "structure": {"cell": {"a": 5.036, "b": 13.555, "c": 7.064, "beta": 123.6}, "sites": [["C", "4e", -0.0239, 0.1817, 0.1809], ["C", "4e", 0.1492, 0.0989, 0.9914], ["C", "4e", 0.2607, 0.1566, 0.3848], ["H", "4e", 0.1154, 0.5788, 0.8509], ["H", "4e", 0.2012, 0.7265, 0.3175], ["H", "4e", 0.2679, 0.0214, 0.8017], ["H", "4e", 0.3154, 0.1773, 0.551], ["N", "4e", 0.0829, 0.6539, 0.5173], ["N", "4e", 0.1033, 0.0675, 0.7971], ["N", "4e", 0.4302, 0.0748, 0.1864], ["N", "4e", 0.4809, 0.1049, 0.381]], "relaxed_in": "r²SCAN+rVV10", "starting_structure": "a measured one from the Crystallography Open Database"}, "ground_state": {"method": "r²SCAN+rVV10", "program": "our DFT code", "energy_above_hull_meV_per_atom": 246, "magnetic_order": "none"}, "notes_on_the_results": {"notes": ["What a shell has below the lowest energy that is counted, as in the 2s bands of N, O and F, is left out, so its count can be short. That limit may run through a band here, so the marks and centres of H 1s may depend on it.", "The remaining notes are on the crystal's structure and ground state.", "Its volume ends 9% smaller than in the measured structure from which it began. The calculation leaves out thermal and zero-point expansion."]}, "run_times": {"this_property": ["Our DFT code, r²SCAN+rVV10 single point with density of states (44 atoms, 75 k-points, 440-point k-mesh for the density of states): 1.8 min on 16 vCPUs (Intel Xeon)."]}}